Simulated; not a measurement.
{"formula": "Li3PaZr2Se6", "space_group": "C2/m", "property": "electric field gradients and quadrupole couplings", "method": {"name": "r²SCAN", "program": "dft", "known_error": "In our tests on 74 crystals, none a known magnet or with a U, 83 quadrupole couplings lay typically 10% from the measured ones, but small ones can be far off, and in four salts with nearly degenerate d orbitals Fe's Mössbauer splittings were mostly 1.6 to 3 times too large."}, "notes": ["The gradients are for atoms at rest. Vzz is the tensor's principal value of largest size. A coupling is the size of eQVzz/h, for the isotope's tabulated quadrupole moment Q (Stone, IAEA, INDC(NDS)-0833, 2021). A site's number counts its element's sites in the structure's order.", "Spin–orbit coupling is left out, which can move the gradients at and beside Pa. In our tests it moved some heavy elements' by next to nothing, and Bi's in Bi₂Se₃ by over half.", "The gradients are those of the magnetic state, whose order, uneven filling of the orbitals or slight distortion can give a site a gradient or an asymmetry that the structure's symmetry forbids. Where it makes a site's atoms differ, the largest is given. An NQR line leaves out the hyperfine field of that order, which would split it.", "The remaining notes are on the crystal's structure and ground state.", "Few compounds of Pa have been made, so a missing competing phase is likelier than usual.", "A partly filled 5f shell has several states in r²SCAN, and a calculation can end in one that is up to 0.1 eV per atom above the lowest, with another gap and another ranking of the magnetic orders. In our tests, r²SCAN's volumes for metals with moments on uranium, plutonium or americium ran from 6% too small to 15% too large.", "The ground state's moments on protactinium are the spins alone, without the orbital moments that spin–orbit coupling brings. The real moments on protactinium, and their order, may be quite different, and in many such metals they vanish.", "DFT can miss strong correlation in the 5f bands of protactinium, so the real states at the Fermi level may be quite different.", "r²SCAN can give a metal moments that are too large, or that the real one lacks, and can choose the wrong order."], "caution": "Some of these results are doubtful; see the notes after them.", "values": {"sites": {"Li1": {"Vzz_1e21_V_per_m2": -0.04, "asymmetry": 0.02, "Vzz_axis": "towards a neighbouring Se", "isotope": "7Li", "quadrupole_coupling_size_MHz": 0.04, "highest_NQR_line_MHz": 0.02}, "Li2": {"Vzz_1e21_V_per_m2": 0.02}, "Pa": {"Vzz_1e21_V_per_m2": null}, "Zr": {"Vzz_1e21_V_per_m2": -1.75, "asymmetry": 0.33, "isotope": "91Zr", "quadrupole_coupling_size_MHz": 7.46, "highest_NQR_line_MHz": 2.19}, "Se1": {"Vzz_1e21_V_per_m2": -4.13, "asymmetry": 0.03}, "Se2": {"Vzz_1e21_V_per_m2": -5.83, "asymmetry": 0.41}}}, "structure": {"cell": {"a": 6.675, "b": 11.563, "c": 7.019, "beta": 108.41}, "sites": [["Li", "2a", 0, 0, 0], ["Li", "4g", 0, 0.3302, 0], ["Pa", "2d", 0, 0.5, 0.5], ["Zr", "4h", 0, 0.1549, 0.5], ["Se", "4i", 0.2474, 0, 0.764], ["Se", "8j", 0.2467, 0.1735, 0.2503]], "relaxed_in": "r²SCAN", "starting_structure": "a calculated one from the Alexandria database"}, "ground_state": {"method": "r²SCAN", "program": "dft", "energy_above_hull_meV_per_atom": 37, "magnetic_order": "antiferromagnetic"}, "notes_on_the_results": {"notes": ["In 10²¹ V/m², Vzz comes out as −5.29 (asymmetry 0.35) at Pa. That isn't given as a value, since the f shell may be partly filled, and this calculation can't be relied on for which of its orbitals are filled.", "At Zr, Se1 and Se2, a coarser mesh of k-points may change the gradient by up to a quarter, or by 0.04 × 10²¹ V/m² where it is small.", "At Li2 the asymmetry comes out as 0.15, with Vzz towards a neighbouring Se, and 7Li's coupling and highest NQR line as 0.015 and 0.008 MHz. Only Vzz is given as a value, and it shows only that the gradient is near zero, since in a metal so small a one may be mostly the k-mesh's noise."]}, "run_times": {"this_property": ["r²SCAN single point with electric field gradients, 2 runs (24 atoms, spin-polarised): 47 s (180 k-points) and 3.1 min (384 k-points) on 16 vCPUs."]}}